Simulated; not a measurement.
{"formula": "C7H16B9N", "space_group": "Cc", "property": "relaxed structure and formation energy", "method": {"name": "r²SCAN+rVV10", "program": "dft", "known_error": "On molecular and organic crystals with hydrogen in our tests, none with a Hubbard U, it put 14 formation energies 0.1 eV per atom below their measured enthalpies, and made volumes 5% too small, on average. Its competing phases and elements may have used any of our builds. Put on one zero, their energies agreed within 0.13 meV per atom in nine of ten, but about one magnetic run in fifty ended in another state."}, "notes": ["The hull is built from a list of measured and predicted phases of these elements, in the same method. Most of those were relaxed by a learned potential and then loosely by DFT, which in a few left the potential's cell as it was.", "The formation energy leaves out zero-point energy, which matters with so much hydrogen, and in our tests those of compounds rich in N–H bonds lay 0.06 to 0.19 eV per atom below their measured enthalpies.", "The cohesive energy is relative to free atoms, and not to free molecules.", "An organic compound can lie far above the hull and still keep, since its bonds change only over high barriers.", "The groups are judged by their atoms' distances, and leave out bonds to metals.", "A label such as C1 counts that element's sites, in the structure's order.", "The formation energy is relative to graphite, H₂ molecules, α-rhombohedral B and N₂ molecules.", "Our list of phases has no other structure of this formula, so none was compared.", "In a crystal of molecules, the gap in r²SCAN+rVV10 was typically 35 to 45% narrower than by G₀W₀ in our tests."], "structure": {"cell": {"a": 7.352, "b": 18.567, "c": 8.427, "beta": 99.06}, "sites": [["C", "4a", 0, 0.0215, 0], ["C", "4a", 0.0014, 0.2499, 0.9574], ["C", "4a", 0.009, 0.171, 0.9676], ["C", "4a", 0.1072, 0.2857, 0.8323], ["C", "4a", 0.1395, 0.0544, 0.9316], ["C", "4a", 0.1441, 0.1284, 0.9157], ["C", "4a", 0.3674, 0.4356, 0.5488], ["H", "4a", 0.0068, 0.274, 0.2516], ["H", "4a", -0.0053, 0.0362, 0.5153], ["H", "4a", 0.0312, 0.4835, 0.8878], ["H", "4a", 0.0307, 0.3726, 0.614], ["H", "4a", 0.1765, 0.2484, 0.7633], ["H", "4a", 0.1835, 0.0916, 0.2882], ["H", "4a", 0.1802, 0.2312, 0.5092], ["H", "4a", 0.2341, 0.4099, 0.1941], ["H", "4a", 0.2468, 0.0219, 0.8929], ["H", "4a", 0.255, 0.1535, 0.8659], ["H", "4a", 0.253, 0.4553, 0.6028], ["H", "4a", 0.2726, 0.3339, 0.5659], ["H", "4a", 0.2824, 0.1912, 0.3091], ["H", "4a", 0.3363, 0.2545, 0.0818], ["H", "4a", 0.3175, 0.0824, 0.6351], ["H", "4a", 0.3657, 0.3773, 0.8671], ["B", "4a", 0.019, 0.3581, 0.7505], ["B", "4a", 0.0138, 0.3026, 0.1264], ["B", "4a", 0.0289, 0.4199, 0.908], ["B", "4a", 0.1441, 0.3776, 0.0871], ["B", "4a", 0.2088, 0.291, 0.0299], ["B", "4a", 0.2177, 0.3635, 0.8986], ["B", "4a", 0.3173, 0.125, 0.3418], ["B", "4a", 0.3144, 0.2036, 0.4728], ["B", "4a", 0.3967, 0.1186, 0.5514], ["N", "4a", 0.3755, 0.3637, 0.5307]], "relaxed_in": "r²SCAN+rVV10", "before_relaxation": {"source": "a measured one from the Crystallography Open Database", "space_group": "Cc", "cell": {"a": 7.513, "b": 18.803, "c": 8.653, "beta": 99.12}, "sites": [["C", "4a", 0, 0.0274, 0], ["C", "4a", 0.0008, 0.253, 0.9614], ["C", "4a", 0.0072, 0.1743, 0.9721], ["C", "4a", 0.1061, 0.2882, 0.8403], ["C", "4a", 0.1339, 0.0599, 0.9373], ["C", "4a", 0.1369, 0.1326, 0.9228], ["C", "4a", 0.3691, 0.4316, 0.5479], ["H", "4a", 0.0063, 0.2757, 0.2418], ["H", "4a", 0.0093, 0.0239, 0.5198], ["H", "4a", 0.0163, 0.478, 0.9008], ["H", "4a", 0.0253, 0.3796, 0.6448], ["H", "4a", 0.1673, 0.2579, 0.7768], ["H", "4a", 0.1923, 0.0967, 0.3158], ["H", "4a", 0.2003, 0.2287, 0.5108], ["H", "4a", 0.2073, 0.4073, 0.1918], ["H", "4a", 0.2223, 0.0339, 0.8838], ["H", "4a", 0.2243, 0.1494, 0.8918], ["H", "4a", 0.2643, 0.4456, 0.5828], ["H", "4a", 0.2903, 0.3357, 0.5678], ["H", "4a", 0.3093, 0.1774, 0.3028], ["H", "4a", 0.3203, 0.26, 0.0798], ["H", "4a", 0.3303, 0.0836, 0.6328], ["H", "4a", 0.3383, 0.3792, 0.8688], ["B", "4a", 0.0121, 0.3601, 0.762], ["B", "4a", 0.0136, 0.3031, 0.1308], ["B", "4a", 0.0189, 0.4205, 0.9187], ["B", "4a", 0.1383, 0.3785, 0.092], ["B", "4a", 0.2049, 0.2937, 0.0357], ["B", "4a", 0.2082, 0.3667, 0.9075], ["B", "4a", 0.3158, 0.1254, 0.3564], ["B", "4a", 0.3201, 0.2023, 0.4813], ["B", "4a", 0.3969, 0.1194, 0.5599], ["N", "4a", 0.3768, 0.3598, 0.5317]]}}, "values": {"formation_energy_eV_per_atom": -0.073, "energy_above_hull_meV_per_atom": 208, "cohesive_energy_eV_per_atom": 4.7, "band_gap_eV": 2.72, "gap_is_direct": true, "least_direct_gap_eV": 2.72, "density_g_per_cm3": 1.24, "volume_Å3_per_atom": 8.61, "magnetic_order": "none", "covalent_groups_of_non_metals_per_formula_unit": {"C7H16B9N": 1}, "dimensions_of_bonding": 0, "is_polar": true, "nearest_neighbours_Å": {"H–N": 1.02, "C–H": 1.08, "H–B": 1.18, "C–N": 1.35, "C–C": 1.37}, "neighbours": {"C1, C5 and C6": "1 H at 1.08 Å and 2 C at 1.37 to 1.39 Å (C–C–C 118 to 120°)", "C2": "2 C at 1.47 and 1.55 Å and 3 B (1 at 1.65, 1 at 1.72 and 1 at 1.73 Å)", "C3": "1 N at 1.35 Å and 2 C at 1.39 and 1.47 Å", "C4": "1 H at 1.08 Å, 1 C at 1.55 Å and 3 B (1 at 1.60, 1 at 1.71 and 1 at 1.72 Å)", "C7": "1 H at 1.08 Å, 1 N at 1.35 Å and 1 C at 1.37 Å (N–C–C 120°)", "H1, H3, H4, H6, H7, H8, H14, H15 and H16": "1 B at 1.18 to 1.20 Å", "H2, H5, H9, H10 and H11": "1 C at 1.08 Å", "H12": "1 N at 1.02 Å", "H13": "2 B at 1.28 and 1.38 Å (87° apart)", "B1": "1 H at 1.20 Å, 1 C at 1.60 Å and 3 B (1 at 1.75, 1 at 1.77 and 1 at 1.80 Å)", "B2 and B6": "1 H at 1.19 Å, 1 C at 1.71 to 1.72 Å and 4 B at 1.75 to 1.80 Å", "B3, B4 and B9": "1 H at 1.19 Å and 5 B at 1.75 to 1.81 Å", "B5": "1 H at 1.18 Å, 2 C at 1.72 and 1.73 Å and 3 B (1 at 1.75 and 2 at 1.77 Å)", "B7": "2 H at 1.19 and 1.28 Å (107° apart) and 4 B at 1.77 to 1.83 Å", "B8": "2 H at 1.19 and 1.38 Å (108° apart), 1 C at 1.65 Å and 3 B (1 at 1.78, 1 at 1.80 and 1 at 1.83 Å)", "N": "1 H at 1.02 Å and 2 C at 1.35 Å (C–N–C 124°)"}, "lowest_mixture_of_other_formulas": [{"formula": "CH4", "space_group": "I-43m", "share_of_atoms": 0.606, "formation_energy_eV_per_atom": -0.258, "structure_is_from": "the Materials Project"}, {"formula": "B4C", "space_group": "Cm", "share_of_atoms": 0.303, "formation_energy_eV_per_atom": -0.13, "structure_is_from": "the Materials Project"}, {"formula": "BN", "space_group": "P6_3/mmc", "share_of_atoms": 0.061, "formation_energy_eV_per_atom": -1.409, "structure_is_from": "the Materials Project"}, {"formula": "C", "share_of_atoms": 0.03}], "energy_above_that_mixture_meV_per_atom": 208}, "measured": ["Measured at an unlisted temperature: a = 7.513 Å, b = 18.803 Å, c = 8.653 Å and β = 99.12° (Dalton transactions, 2007; COD 7005755). The relaxed volume is 5.9% smaller. In the measured cell, the relaxed fractional coordinates put every atom but H within 0.13 Å of its measured place, and every H within 0.37 Å. A measured place of H is often rough, above all where it was found with X-rays, which hardly see H and put it too near the atom that it is bonded to."], "notes_on_the_results": {"notes": ["DFT reaches this structure both by itself and after a learned potential has taken the relaxation's first steps. No distortion of lower symmetry was looked for, except any that an order of spins or orbitals brings, so the crystal may be unstable against one.", "Its volume ends 6% smaller than in the measured structure from which it began. The calculation leaves out thermal and zero-point expansion.", "The strongest bonds, judged by their lengths, form separate C₇H₁₆B₉N groups, and the shortest contact between those is H–H at 2.02 Å. Between atoms other than H it is B–N at 3.44 Å.", "No moments survive from a start with parallel spins.", "The band gap is direct, at Γ."]}, "run_times": {"relaxation_and_ground_state": ["The learned potential PET-MAD, first guess at the structure, which DFT may not use (66 atoms): 37 s on 4 vCPUs (Intel Xeon).", "r²SCAN+rVV10 single point, 2 runs (66 atoms, spin-polarised): 18 s (16 k-points) and 19 s (20 k-points) on 16 vCPUs (AMD EPYC).", "r²SCAN+rVV10 relaxation, 4 runs (66 atoms): from 7 s (20 k-points, 2 steps) to 34 s (16 k-points, 12 steps) on 16 vCPUs (AMD EPYC), summing to 98 s.", "r²SCAN+rVV10 single point with band energies, 2 runs (66 atoms, 20 k-points): 14 s (bands at 13 k-points) and 24 s (bands at 64 k-points) on 16 vCPUs (AMD EPYC).", "Together these used 49 vCPU-minutes."]}}